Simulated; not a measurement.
{"material": "amorphous SiO₂/largely crystalline HfO₂ with an oxide layer of Ac, at 3.6×10¹⁴ cations/cm²", "family": "thinner and thicker dipole layers between amorphous silica and largely crystalline hafnia", "design": {"dopant": "Ac", "codopant": null, "share": 50, "cations": 4}, "added_cations_1e14_per_cm2": {"Ac": 3.63}, "method": "Learned potentials made this structure. NEP89 quenched the two films, and PET-MAD relaxed them, and then, with every mass set to 25 u, melted the middle of the stack at 5000 K, held it at 3200 K for 4.5 ps, cooled it to 1400 K in 9 ps and then to 100 K, and relaxed it. r²SCAN at 500 eV (PAW, Γ point, dipole correction) then relaxed it for up to 12 steps, towards 0.12 eV/Å. Atoms tagged 0 stayed where the potentials put them, and those tagged 2 moved as one body. The undoped stacks' and crystalline oxides' values were calculated beforehand in the DFT code, with the same PAW files. A threshold shift is the vacuum step of a blank, which is the same stack with a layer of HfO₂, less this stack's. The blank's layer has as many cations as this one. What HSE06 adds to the blank is taken from a blank with eight. No cell was tested for whether bonds still join the silica to the hafnia.", "check_against_measurements": "At this dose the method failed its check. With La, Al and Y, mean shifts from the blank were 0.165 V off, where predicting no shift gives 0.166, though the three came out in the measured order. From the stack with no layer, which wasn't the check's zero, they were 0.05 V off. The measured values were interpolated or scaled from other doses, and the other elements and quantities are unchecked at this one. No measured shift was compared for Ac.", "limits": "There is no silicon channel, gate metal or fixed charge, and the layer was put at the interface by hand. The potentials have no explicit long-range electrostatics. PET-MAD's energies favour large dipoles more than r²SCAN's do, so it probably exaggerates differences between layers. The slab's free faces can set its gap. The melt's height is fixed by an assumed volume for each oxide, which the added thickness mostly repeats.", "note": "This is one small glass. Its step scatters from glass to glass by 0.6 to 1.2 V, depending on the layer, so only the mean of many is a prediction. A state's shares are as the DFT code divides it among the atoms, and another division would give other shares.", "zero_of_the_shifts": "The blank only adds HfO₂ to HfO₂, which should shift nothing, yet its vacuum step lies 0.21 ± 0.05 V from that of the stack with no layer, for an unknown cause. So the zero of these shifts is unsure by about that much, and those from the blank were mostly more negative than the measured ones.", "threshold_shift_of_all_cells_V": {"mean": -0.321, "standard_error": 0.074, "cells": 128, "mean_from_the_stack_with_no_layer": -0.108}, "r2SCAN": {"vacuum_step_hafnia_less_silica_eV": -1.901, "slab_gap_eV": 3.989, "highest_filled_state_shares": {"O": 0.94, "Si": 0.03, "Hf": 0.0, "Ac": 0.02}, "lowest_empty_state_shares": {"O": 0.44, "Si": 0.0, "Hf": 0.56, "Ac": 0.0}, "threshold_shift_V": 1.61, "largest_force_left_eV_per_angstrom": 0.139, "dopants": {"Ac": {"effective_coordination_number": 5.55, "oxygen_bond_angstrom": 2.52, "share_of_its_oxygens_on_Si": 0.45, "share_of_its_oxygens_on_Hf": 0.65}}, "Si_O_Si_bridges": 42, "oxygens_on_one_Si": 12, "O_O_bonds": 0}, "structure_from_the_learned_potentials": {"cell_angstrom": [10.5, 10.5, 28.0], "elements": "O O O O Si O O Si O Si O Si O O O O O Si Si O O Si Si Si O Si O O O Si O O O Si Si O O O Si O Si O O Si O Si O O Si O O O O O Si O O O O O O Si O Si Si O O O Si O O Si O O Hf O O O O O Hf O Hf Hf O O O Hf Hf O Hf Hf O O Hf Hf O O O O O O O O O Hf O O Hf Hf O O O O O O O Hf O O O Hf Hf Hf O Hf Hf O O O Hf O O O Hf O O O Hf O Hf O Hf O O O O Ac O O Ac Ac O Ac", "tags": "1110101011001110101010100111111101010000011100000000000110011100111100011122121222121121222221111111221212212122121121211121112222122112211121221111111111", "positions_angstrom": [[3.304, 5.665, 11.723], [7.583, 7.864, 9.851], [9.721, 2.431, 11.934], [5.884, 2.443, 5.482], [0.596, 3.157, 11.285], [0.564, 1.267, 5.396], [7.661, 1.108, 12.305], [8.22, 1.629, 8.282], [9.153, 6.08, 9.163], [3.607, 6.029, 10.158], [4.979, 0.571, 7.247], [3.121, 4.092, 7.664], [5.86, 8.814, 11.545], [3.355, 10.28, 11.618], [6.829, 4.077, 15.331], [8.508, 2.124, 5.242], [2.979, 8.0, 12.835], [9.2, 8.319, 5.859], [2.824, 8.037, 8.365], [8.0, 7.351, 5.253], [5.295, 0.568, 9.931], [5.835, 0.018, 8.5], [10.071, 9.009, 11.74], [1.862, 1.843, 8.759], [3.276, 1.653, 5.613], [5.987, 8.084, 10.142], [8.352, 1.939, 9.834], [3.411, 4.788, 9.13], [0.277, 4.731, 10.847], [3.216, 6.436, 13.156], [8.611, 5.793, 11.821], [2.48, 7.096, 9.634], [7.012, 6.582, 7.53], [9.731, 5.992, 10.663], [3.934, 6.487, 6.151], [3.22, 9.452, 9.096], [9.583, 1.3, 7.478], [5.411, 6.386, 5.457], [4.66, 1.943, 6.431], [0.157, 7.94, 5.209], [6.974, 6.236, 5.928], [0.905, 9.558, 12.537], [3.098, 1.563, 9.718], [8.811, 1.245, 11.21], [1.915, 0.639, 7.667], [9.534, 1.0, 5.875], [1.792, 3.168, 7.796], [2.84, 7.321, 5.292], [8.152, 7.243, 8.49], [7.395, 0.229, 8.093], [2.162, 9.77, 5.406], [4.149, 7.168, 7.593], [7.429, 4.682, 5.61], [3.195, 5.057, 6.376], [1.643, 8.293, 5.789], [2.959, 10.366, 14.105], [5.09, 6.716, 10.119], [9.048, 9.944, 5.608], [7.467, 2.858, 7.523], [10.352, 7.536, 11.079], [5.985, 1.998, 16.673], [5.603, 2.923, 15.438], [4.41, 3.12, 7.52], [1.981, 0.748, 6.022], [3.716, 0.14, 10.1], [0.744, 2.24, 9.911], [5.684, 8.926, 8.752], [5.479, 2.037, 14.105], [7.337, 3.072, 5.915], [9.196, 7.953, 7.462], [1.437, 8.235, 7.386], [2.522, 9.534, 12.816], [1.962, 1.97, 17.245], [7.532, 8.226, 19.156], [2.194, 0.447, 22.363], [0.441, 6.845, 22.787], [7.987, 0.102, 14.845], [2.197, 9.693, 20.778], [0.185, 0.325, 18.765], [5.694, 9.701, 20.775], [9.193, 0.448, 22.361], [5.694, 7.174, 20.976], [9.2, 9.161, 18.581], [5.694, 0.45, 22.359], [7.21, 5.473, 18.375], [8.97, 8.769, 12.941], [5.694, 1.924, 20.969], [9.702, 9.67, 14.872], [7.445, 8.287, 21.259], [7.444, 4.405, 22.732], [5.693, 5.7, 22.364], [0.445, 3.033, 21.26], [3.945, 4.404, 22.735], [0.508, 8.166, 19.144], [8.929, 6.694, 13.542], [9.291, 1.803, 18.488], [9.559, 10.304, 10.888], [2.168, 7.062, 16.646], [9.322, 3.263, 17.102], [3.995, 7.664, 19.183], [0.444, 4.403, 22.732], [9.194, 7.169, 20.966], [9.673, 5.015, 14.47], [7.447, 6.847, 22.786], [5.362, 6.395, 16.86], [7.445, 3.037, 21.258], [2.194, 7.166, 20.972], [3.545, 10.247, 18.246], [3.943, 8.285, 21.262], [9.156, 4.731, 18.555], [7.444, 9.655, 22.734], [0.442, 9.652, 22.729], [7.83, 3.023, 19.201], [2.194, 1.916, 20.971], [3.608, 2.576, 19.148], [10.437, 7.561, 14.636], [3.942, 6.846, 22.791], [5.327, 6.136, 18.917], [9.195, 1.919, 20.971], [1.808, 4.438, 16.269], [3.552, 5.285, 18.309], [2.096, 3.778, 18.201], [3.943, 3.036, 21.26], [2.072, 7.042, 18.62], [4.496, 6.308, 14.163], [2.164, 0.835, 18.893], [2.193, 5.696, 22.364], [5.693, 4.452, 20.777], [3.943, 1.596, 22.787], [3.945, 9.654, 22.736], [3.59, 5.669, 15.842], [7.443, 1.598, 22.784], [9.191, 9.696, 20.776], [8.041, 0.319, 18.218], [7.218, 5.815, 16.242], [9.195, 4.446, 20.774], [0.444, 1.594, 22.79], [0.74, 5.474, 18.463], [0.453, 5.968, 15.768], [9.617, 9.04, 16.69], [9.194, 5.699, 22.358], [0.071, 0.981, 14.801], [0.445, 8.282, 21.258], [2.196, 4.445, 20.779], [1.629, 2.972, 12.493], [7.436, 7.046, 14.736], [9.186, 6.017, 16.914], [5.638, 0.742, 18.541], [4.214, 3.746, 15.678], [0.396, 3.043, 19.199], [8.733, 2.51, 14.398], [6.068, 10.225, 13.374], [2.114, 5.825, 14.217], [2.29, 2.112, 14.642]]}, "structure_after_r2SCAN": {"cell_angstrom": [10.5, 10.5, 28.0], "elements": "O O O O Si O O Si O Si O Si O O O O O Si Si O O Si Si Si O Si O O O Si O O O Si Si O O O Si O Si O O Si O Si O O Si O O O O O Si O O O O O O Si O Si Si O O O Si O O Si O O Hf O O O O O Hf O Hf Hf O O O Hf Hf O Hf Hf O O Hf Hf O O O O O O O O O Hf O O Hf Hf O O O O O O O Hf O O O Hf Hf Hf O Hf Hf O O O Hf O O O Hf O O O Hf O Hf O Hf O O O O Ac O O Ac Ac O Ac", "tags": "1110101011001110101010100111111101010000011100000000000110011100111100011122121222121121222221111111221212212122121121211121112222122112211121221111111111", "positions_angstrom": [[3.299, 5.591, 11.68], [7.575, 7.854, 9.845], [9.702, 2.269, 11.917], [5.884, 2.443, 5.482], [0.527, 3.059, 11.246], [0.564, 1.267, 5.396], [7.629, 0.908, 12.237], [8.22, 1.629, 8.282], [9.134, 6.036, 9.088], [3.609, 6.0, 10.137], [4.979, 0.571, 7.247], [3.121, 4.092, 7.664], [5.749, 8.713, 11.48], [3.292, 10.192, 11.571], [6.649, 3.983, 15.44], [8.508, 2.124, 5.242], [2.852, 7.89, 12.776], [9.2, 8.319, 5.859], [2.824, 8.023, 8.356], [8.0, 7.351, 5.253], [5.277, 0.537, 9.934], [5.835, 0.018, 8.5], [9.997, 8.9, 11.678], [1.862, 1.843, 8.759], [3.276, 1.653, 5.613], [5.959, 8.03, 10.075], [8.334, 1.908, 9.836], [3.388, 4.766, 9.121], [0.166, 4.62, 10.81], [3.104, 6.333, 13.112], [8.434, 5.677, 11.663], [2.49, 7.088, 9.632], [7.012, 6.582, 7.53], [9.641, 5.88, 10.603], [3.934, 6.487, 6.151], [3.222, 9.443, 9.052], [9.583, 1.3, 7.478], [5.411, 6.386, 5.457], [4.66, 1.943, 6.431], [0.157, 7.94, 5.209], [6.974, 6.236, 5.928], [0.829, 9.465, 12.457], [3.087, 1.551, 9.729], [8.783, 1.111, 11.166], [1.915, 0.639, 7.667], [9.534, 1.0, 5.875], [1.792, 3.168, 7.796], [2.84, 7.321, 5.292], [8.152, 7.243, 8.49], [7.395, 0.229, 8.093], [2.162, 9.77, 5.406], [4.149, 7.168, 7.593], [7.429, 4.682, 5.61], [3.195, 5.057, 6.376], [1.643, 8.293, 5.789], [2.917, 10.258, 14.04], [5.103, 6.638, 10.039], [9.048, 9.944, 5.608], [7.467, 2.858, 7.523], [10.274, 7.397, 11.081], [5.538, 1.821, 16.595], [5.445, 2.819, 15.358], [4.41, 3.12, 7.52], [1.981, 0.748, 6.022], [3.696, 0.111, 10.081], [0.695, 2.17, 9.861], [5.691, 8.916, 8.709], [5.757, 2.037, 13.991], [7.337, 3.072, 5.915], [9.196, 7.953, 7.462], [1.437, 8.235, 7.386], [2.437, 9.435, 12.753], [1.662, 1.706, 17.138], [7.234, 7.835, 19.021], [1.917, 0.044, 22.241], [0.165, 6.443, 22.666], [7.716, -0.13, 14.831], [1.921, 9.291, 20.657], [-0.103, -0.026, 18.649], [5.418, 9.298, 20.654], [8.916, 0.046, 22.239], [5.418, 6.771, 20.854], [8.919, 8.804, 18.457], [5.417, 0.048, 22.238], [7.012, 5.159, 18.291], [8.853, 8.673, 12.838], [5.417, 1.521, 20.848], [9.431, 9.481, 14.797], [7.169, 7.885, 21.137], [7.168, 4.003, 22.611], [5.417, 5.298, 22.242], [0.169, 2.631, 21.139], [3.669, 4.002, 22.614], [0.221, 7.808, 19.034], [8.732, 6.578, 13.387], [9.018, 1.458, 18.334], [9.523, 10.182, 10.781], [1.916, 6.804, 16.572], [9.076, 2.959, 16.986], [3.726, 7.318, 19.094], [0.168, 4.001, 22.611], [8.918, 6.766, 20.845], [9.459, 4.869, 14.275], [7.171, 6.445, 22.664], [5.169, 6.23, 16.796], [7.168, 2.635, 21.137], [1.918, 6.764, 20.851], [3.225, 9.921, 18.108], [3.666, 7.883, 21.141], [8.946, 4.389, 18.424], [7.168, 9.253, 22.612], [0.166, 9.25, 22.608], [7.553, 2.629, 19.082], [1.918, 1.514, 20.85], [3.316, 2.222, 19.046], [10.258, 7.385, 14.498], [3.666, 6.444, 22.669], [5.128, 5.841, 18.783], [8.919, 1.517, 20.85], [1.587, 4.201, 16.161], [3.368, 4.952, 18.144], [1.852, 3.488, 18.1], [3.667, 2.634, 21.139], [1.809, 6.729, 18.526], [4.335, 6.226, 14.169], [1.866, 0.52, 18.748], [1.917, 5.294, 22.243], [5.417, 4.049, 20.656], [3.667, 1.194, 22.665], [3.669, 9.252, 22.614], [3.389, 5.468, 15.771], [7.166, 1.195, 22.663], [8.915, 9.294, 20.654], [7.77, -0.04, 18.126], [7.065, 5.738, 16.193], [8.918, 4.044, 20.653], [0.168, 1.192, 22.669], [0.539, 5.126, 18.474], [0.258, 5.754, 15.54], [9.316, 8.709, 16.58], [8.917, 5.297, 22.237], [-0.201, 0.752, 14.74], [0.168, 7.88, 21.136], [1.92, 4.043, 20.658], [1.612, 2.913, 12.394], [7.282, 6.914, 14.632], [9.051, 5.734, 16.834], [5.381, 0.413, 18.405], [4.003, 3.575, 15.375], [0.119, 2.684, 19.085], [8.398, 2.321, 14.26], [5.827, 10.142, 13.296], [1.968, 5.666, 14.11], [1.979, 1.969, 14.586]]}, "run_times": ["melt and quench of 2 cells with the learned potential PET-MAD, 64 runs (154 atoms): 1,925 to 4,629 s each on 4 vCPUs (AMD EPYC, Intel Xeon).", "r²SCAN relaxation, 128 runs (154 atoms): 229 to 1,231 s each on 16 vCPUs (AMD EPYC, Intel Xeon).", "HSE06 single point, 4 runs (154 atoms): 626 to 1,275 s each on 16 vCPUs (AMD EPYC)."]}